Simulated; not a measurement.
{"formula": "La2CdSi2", "space_group": "P4/mbm", "property": "orbital make-up of the electronic states", "method": {"name": "r²SCAN, with Löwdin's projections of the states", "program": "our DFT code", "known_error": "In our tests on 61 crystals, our DFT code and VASP agreed within 0.05 eV on a centre and 1 point on a share nine times in ten, but another choice of orbitals often changes a share by 10 to 60% of itself, and typically moves a centre by 0.1 eV, or by 0.3 for an early metal's d and 0.7 for a metal's p."}, "notes": ["Our DFT code projects the states on free atoms' orbitals, made orthogonal by Löwdin's method, and our own script averages over energy, so counts and shares are approximate.", "A shell's centre is the mean energy of the middle 80% of its filled states, over all its element's atoms, and its marks are the means around their 10% and 90% points. Its count includes its share of the bonds, so a formally empty shell has one too.", "In our tests against measurement (in arXiv:1505.05245 and arXiv:2007.11150), r²SCAN put the d states of Zn and Cd 1.6 to 3.2 eV too high.", "Energies are from the Fermi level, and states are counted down to −12 eV, or −17 for La 5d, Cd 4d and Si 3p. A shell may have gaps between its marks, so its centre is a mean and needn't be a level. Weight in a distant band can pull a mark far out, and the centre too.", "Densities of states are of both spins, and are converged to about 5%, except beside narrow peaks and in dips. Those at the Fermi level are averaged over about 0.1 eV, so beside a steep edge they take in its tail.", "The rest of the states lies in shells that aren't named, such as most elements' outer s, or in no orbital, as between the atoms. Most metals' empty p shells aren't projected on, so their neighbours' counts and shares take in part of that weight.", "The d shell of La is wide enough to take in part of the neighbours' states, so its weight in the filled states and at the Fermi level can be too high.", "The f shell of La is empty in the free atom, so its count is mixed in from other states, and its weight in the filled states and at the Fermi level depends much on the projection."], "structure": {"cell": {"a": 7.542, "c": 4.459}, "sites": [["La", "4g", 0.1807, 0.6807, 0], ["Cd", "2b", 0, 0, 0.5], ["Si", "4h", 0.3885, 0.8885, 0.5]], "relaxed_in": "r²SCAN", "starting_structure": "a calculated one from the Alexandria database"}, "values": {"filled_shells": {"La 5d": {"electrons_per_atom": 2.3, "centre_eV": -2.03, "lower_mark_eV": -6.6, "upper_mark_eV": -0.4}, "La 4f": {"electrons_per_atom": 0.1, "centre_eV": -1.52, "lower_mark_eV": -4.8, "upper_mark_eV": -0.3}, "Cd 4d": {"electrons_per_atom": 9.9, "centre_eV": -8.92, "lower_mark_eV": -9.1, "upper_mark_eV": -8.7}, "Si 3p": {"electrons_per_atom": 3.0, "centre_eV": -2.25, "lower_mark_eV": -5.5, "upper_mark_eV": -0.8}}, "states_at_the_fermi_level_per_eV_per_atom": 0.42, "mean_states_per_eV_per_atom_in_ranges_from_the_fermi_level": {"−1.5 to 0 eV": 0.66, "−0.3 to 0 eV": 0.37, "0 to 0.3 eV": 0.36, "0 to 1.5 eV": 0.52}, "shares_at_the_fermi_level_percent": {"La 5d": 67, "Si 3p": 15, "La 4f": 5, "Cd 4d": 1, "the rest": 13}, "states_at_the_fermi_level_per_eV_per_atom_of_its_element": {"La 5d": 0.69, "La 4f": 0.049, "Cd 4d": 0.013, "Si 3p": 0.16}}, "ground_state": {"method": "r²SCAN", "program": "our DFT code", "energy_above_hull_meV_per_atom": 0, "magnetic_order": "none"}, "notes_on_the_results": {"notes": ["Within 1.5 eV of the Fermi level the density of states, per eV and atom and averaged over about 0.1 eV, is highest (0.94) at the upper end of that range. Within 1.5 eV of the Fermi level it is lowest (0.29) at +0.30 eV."]}, "run_times": {"this_property": ["Our DFT code, r²SCAN single point with density of states (10 atoms, 200 k-points, 1,215-point k-mesh for the density of states): 20 s on 16 vCPUs (Intel Xeon)."]}}